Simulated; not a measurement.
{"formula": "Sc4ZrN4", "space_group": "I4/m", "property": "Raman spectrum", "method": {"name": "harmonic modes at Γ, from force constants by perturbation theory in r²SCAN", "program": "The DFT code, with our own scripts for the modes and their symmetries", "known_error": "In our tests on 8 metals, half of 23 measured Raman lines were met within 2.1%, but three were 13 to 15% off."}, "notes": ["Only a few kinds of bond are examined in naming a mode's motion, so it may also stretch others.", "The lines' areas aren't calculated.", "The k-points can move a metal's low modes far: in our tests a denser mesh raised one by half in one metal, and made a large imaginary one real in another."], "caution": "Some of these results are doubtful; see the notes after them.", "values": {"lines_allowed_by_symmetry": 10, "strongest_line_cm-1": null, "strongest_line_percent_of_area": null, "strongest_line_efficiency_1e-9_per_cm_per_sr": null, "total_efficiency_1e-9_per_cm_per_sr": null, "lines": [{"frequency_cm-1": 256, "symmetry": "Ag", "kinetic_energy_and_motion": "Sc 98%"}, {"frequency_cm-1": 281, "symmetry": "Bg", "kinetic_energy_and_motion": "Sc 97%"}, {"frequency_cm-1": 284, "symmetry": "Eg", "kinetic_energy_and_motion": "Sc 97%"}, {"frequency_cm-1": 323, "symmetry": "Bg", "kinetic_energy_and_motion": "Sc 97%"}, {"frequency_cm-1": 329, "symmetry": "Ag", "kinetic_energy_and_motion": "Sc 99%"}, {"frequency_cm-1": 446, "symmetry": "Bg", "kinetic_energy_and_motion": "N 97%; stretches Zr–N and Sc–N"}, {"frequency_cm-1": 453, "symmetry": "Eg", "kinetic_energy_and_motion": "N 97%; stretches Sc–N"}, {"frequency_cm-1": 492, "symmetry": "Ag", "kinetic_energy_and_motion": "N 99%; stretches Sc–N"}, {"frequency_cm-1": 537, "symmetry": "Ag", "kinetic_energy_and_motion": "N 99%; stretches Sc–N"}, {"frequency_cm-1": 541, "symmetry": "Bg", "kinetic_energy_and_motion": "N 97%; stretches Sc–N"}], "optical_modes_by_where_symmetry_allows_them": {"Raman": "4Ag + 4Bg + 2Eg", "infrared": "2Au + 4Eu", "neither Raman nor infrared": "2Bu"}}, "structure": {"cell": {"a": 7.193, "c": 4.499}, "sites": [["Sc", "8h", 0.1865, 0.3908, 0], ["Zr", "2a", 0, 0, 0], ["N", "8h", 0.0983, 0.7033, 0]], "relaxed_in": "r²SCAN", "starting_structure": "a calculated one from the Alexandria database"}, "ground_state": {"method": "r²SCAN", "program": "dft", "energy_above_hull_meV_per_atom": 52, "magnetic_order": "none"}, "notes_on_the_results": {"notes": ["In r²SCAN the crystal has no gap, so any laser would be in resonance.", "A separate calculation of its harmonic spectrum, by frozen waves, found no imaginary mode at its own wavevectors."]}, "run_times": {"this_property": ["r²SCAN DFPT Γ-point phonons with their ground state (9 atoms, 768 k-points): 12 min on 16 vCPUs (Intel Xeon)."]}}